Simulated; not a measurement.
{"formula": "SbSI", "space_group": "Pnma", "property": "the elastic constants, and the bulk, shear and Young's moduli, in a hybrid", "method": {"name": "small strains in a hybrid, starting from the crystal as relaxed in HSEsol", "program": "dft", "run_in": "HSEsol", "as_run": ["The DFT code strained the relaxed crystal in HSEsol. Its stresses are corrected for a coarse k-mesh by runs of r²SCAN."], "by_quantity": ["bulk modulus: HSEsol, Hill's mean"], "in_general": "The crystal is strained slightly along each independent direction, in the hybrid that relaxed it and its own magnetic order. Each cell's atoms are relaxed on a coarse k-mesh, and r²SCAN's change of stress on a fine one corrects for that, except in a magnetic or correlated insulator, or where a strain nearly closes r²SCAN's gap. The moduli are Hill's means at 0 K. The DFT code relaxes the crystal and each strained cell's atoms, and gives the stresses. Our own scripts combine them and fit the constants."}, "notes": ["The DFT code strained the relaxed crystal in HSEsol. Its stresses are corrected for a coarse k-mesh by runs of r²SCAN."], "values": {"bulk_modulus_in_GPa": 17, "shear_modulus_in_GPa": 11, "Young's_modulus_in_GPa": 26}, "structure": {"cell": {"a": 8.544, "b": 4.036, "c": 10.239}, "sites": [["Sb", "4c", 0.1153, 0.25, 0.1247], ["S", "4c", 0.345, 0.25, 0.4578], ["I", "4c", 0.0175, 0.25, 0.6767]], "relaxed_in": "HSEsol", "starting_structure": "a measured one from the Crystallography Open Database"}, "notes_on_the_results": {"notes": ["Elastic constants in GPa (atoms relaxed under strains of about 1%, x along a and y in the plane of a and b): C₁₁ = 26.3, C₁₂ = 8.7, C₁₃ = 6.7, C₂₂ = 65.2, C₂₃ = 12.2, C₃₃ = 23.3, C₄₄ = 18.3, C₅₅ = 5.8, C₆₆ = 6.8.", "A polycrystal, by Hill's mean: bulk modulus 17.1 GPa, shear modulus 10.5 GPa, Young's modulus 26.2 GPa, Poisson's ratio 0.24.", "Held at the hybrid's lattice and not its own, and with its atoms relaxed, r²SCAN gives a bulk modulus of 26.1 GPa and a shear modulus of 13.4 GPa."]}, "run_times": {"this_calculation": ["r²SCAN relaxation in a fixed cell for the elastic constants, 7 runs (12 atoms, 60 k-points): from 22 s to 46 s (both of those: 7 steps) on 16 vCPUs, summing to 3.6 min.", "HSEsol relaxation in a fixed cell for the elastic constants, 6 runs (12 atoms, 20 k-points): from 3.8 min (4 steps) to 9.9 min (8 steps) on 16 vCPUs, summing to 37 min.", "r²SCAN single point for the elastic constants, 12 runs (12 atoms): from 5 s (20 k-points) to 12 s (60 k-points) on 4 vCPUs (AMD EPYC), summing to 1.7 min.", "Together these used 11 vCPU-hours."]}}